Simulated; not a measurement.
{"step": "CH3CHCHCH2* → CH2CHCHCH2* + H*", "face": "Rh(211)", "about": "Part of a network of reactions for the thermal atomic layer deposition of Rh on itself. The slab was cut from the crystal at rev-vdW-DF2's lattice (a = 3.811 Å), and is 8.4 Å thick, with its lowest 50% of atoms held. It has (111) terraces three atoms wide, between (100) steps. In rev-vdW-DF2's tests of this slab with Cl, CO and an adatom, a finer k-mesh than the energies' moved an energy of adsorption by up to 0.02 eV (1.3%), a wider cell (where the site was the same) by 0.006 eV (0.4%), and more held layers by 0.03 eV (1.7%), where the percentages are of those energies' mean size. The clean slab has no moment in rev-vdW-DF2, but r²SCAN+rVV10 has a magnetic state that is 2 meV an atom lower, which isn't used.", "method": "Plane-wave PAW DFT in our DFT code. rev-vdW-DF2 made the structures and vibrations, from starts that learned potentials proposed, and r²SCAN+rVV10, optB88-vdW and RPBE are single points on those structures. optB88-vdW is close kin to rev-vdW-DF2, so their agreement shows little, and RPBE has no dispersion, so it binds large fragments too weakly. A star marks what is adsorbed. Each fragment is alone in its cell on a clean face, where a film that grows is crowded and rough. Energies are electronic, with no zero-point energy unless they say so. The slab is Rh72, with its lowest 36 atoms held, in a cell of 1.07 nm² by 25 Å, with a dipole correction. Its k-mesh is 2×2 shifted for structures and 3×3 for energies, which are extrapolated from a Gaussian smearing of 0.2 eV. Each energy had a search for lower electronic states. rev-vdW-DF2's also tested for a magnet, and the other methods have spin only where it found one. Wavenumbers are with the slab held still, so by the reduced mass the stretch of a bond to one of its atoms is too low, by up to about half where that atom is much the lighter. Reactants and products are each at their lowest found, and apart, from runs that aren't among those timed here. Atoms count as bonded within 1.22 times the sum of their covalent radii plus 0.1 Å, and hollows of different stacking aren't told apart.", "search": "The learned potential PET-MAD began 18 scans and 40 guesses with the bonds half made, and refined the lowest, which it also tried at 24 other places. Another learned potential climbed from 32 copies of the lowest tops. DFT tried 3 of the lowest paths, and a lower one may exist. Moves between sites and conformers are taken to be faster than the step. One calculator jumped between all these structures, which is the likely cause of any warning on its trajectory's energy.", "known_errors": ["Against 15 barriers of small molecules on Ru, Rh, Ir and NiAl, derived from measurements (three are those of functionals that match molecular beams, one of them RPBE), the mean absolute error was 0.41 eV (46% of the mean size) in rev-vdW-DF2, 0.50 (55%) in r²SCAN+rVV10, 0.35 (39%) in optB88-vdW and 0.16 (18%) in RPBE. On average rev-vdW-DF2 put the 7 from the gas 0.56 eV (77%) too low, the 5 splittings on the surface 0.29 eV (31%) too low and the 3 recombinations 0.28 eV (22%) too high. In rev-vdW-DF2, 29 differences between them of over 0.2 eV (0.87 on average) were 58% off, and 86% had the right sign. So rev-vdW-DF2 missed our pass mark (0.2 eV and 25%, with differences under 50% off and 85% right in sign). RPBE met it. Trends between faces are barely tested. No measured case had a halogen, a precursor or a large ligand, or was on Mo or a silicide.", "A random 162 steps were searched again on PET-MAD alone, about three times as hard and from another seed. In rev-vdW-DF2 its top was over 0.1 eV lower (about 14% of a typical barrier) in 24, and that much higher in 11. Only 10 of the lower ones were converged saddles that lead to the products, and those were at most 0.5 eV lower.", "As a test of the program alone, VASP made r²SCAN+rVV10 single points on the same structures for 1099 steps of smaller fragments without spin. Its barriers differed from our DFT code's by a mean 0.004 eV (0.6% of their mean size), and by at most 0.03."], "outcome": "The top is a saddle that was converged on DFT's forces, with a negative curvature along its mode. DFT relaxations from its two sides gave the structures before and after it. Those could stop at 0.05 eV/Å, so either may be a shelf and no true minimum.", "top_above_the_reactants_eV": {"rev-vdW-DF2": 0.23, "r²SCAN+rVV10": 0.19, "optB88-vdW": 0.32, "RPBE": 0.32, "range": "0.13 eV, 49% of their mean size (0.13 eV without RPBE)"}, "reaction_energy_eV": {"rev-vdW-DF2": -0.36, "r²SCAN+rVV10": -0.46, "optB88-vdW": -0.29, "RPBE": -0.22, "range": "0.24 eV, 72% of their mean size (0.17 eV without RPBE)", "signs": "agree"}, "rates": {"about": "By transition-state theory, at kT/h over the highest in free energy of the top and the two sides, with no tunnelling, diffusion or count of equivalent paths. Where two fragments meet, a constant is per site, and is to be multiplied by both coverages. The adsorbate's atoms vibrate harmonically on a rigid slab, with imaginary modes and those under 50 cm⁻¹ raised to that, which understates the entropy of what is loosely bound.", "°C": [200, 300, 400], "forward": {"rev-vdW-DF2_zero_point_change_to_the_top_eV": -0.11, "rev-vdW-DF2_prefactor_over_the_top_at_300_°C_per_s": "2.2e+12", "log10_rate_constant_per_s": {"rev-vdW-DF2": [11.1, 11.3, 11.5], "r²SCAN+rVV10": [11.5, 11.6, 11.8], "optB88-vdW": [10.1, 10.5, 10.8], "RPBE": [10.1, 10.5, 10.8], "range": [1.4, 1.1, 1.0], "range_without_RPBE": [1.4, 1.1, 1.0]}}, "backward": {"rev-vdW-DF2_zero_point_change_to_the_top_eV": 0.01, "rev-vdW-DF2_prefactor_over_the_top_at_300_°C_per_s": "4.9e+12", "log10_rate_constant_per_s": {"rev-vdW-DF2": [6.3, 7.4, 8.2], "r²SCAN+rVV10": [5.6, 6.9, 7.8], "optB88-vdW": [6.1, 7.3, 8.1], "RPBE": [6.8, 7.9, 8.6], "range": [1.2, 1.0, 0.8], "range_without_RPBE": [0.7, 0.5, 0.4]}}}, "in_rev-vdW-DF2": {"apart": {"CH3CHCHCH2*": "C to 1 Rh (×3)", "CH2CHCHCH2*": "C to 2 Rh (×2); C to 1 Rh (×2)", "H*": "H to 2 Rh"}, "along_the_path": {"before": {"eV_against_the_top_on_the_structures_mesh": -0.01, "parting_C8–H9_Å": 1.23, "bonded": "C to 1 Rh (×4); H to 1 Rh"}, "top": {"eV_against_the_top_on_the_structures_mesh": 0.0, "parting_C8–H9_Å": 1.39, "bonded": "C to 1 Rh (×4); H to 2 Rh"}, "after": {"eV_against_the_top_on_the_structures_mesh": -0.56, "parting_C8–H9_Å": 2.48, "bonded": "C to 1 Rh (×4); H to 2 Rh"}}, "at_the_top": {"bonds_to_the_slab_Å": {"C1–Rh(s)": [2.16], "C4–Rh(s)": [2.14], "C6–Rh(s)": [2.18], "C8–Rh(s)": [2.25], "H9–Rh(s)": [1.76, 2.01]}, "own_bonds_Å": {"C1–C4": 1.43, "C4–C6": 1.45, "C6–C8": 1.46, "C8–H9": 1.39}, "bader_charge_e": -0.08, "bader_charges_e": {"C1": -0.13, "C4": -0.07, "C6": -0.07, "C8": -0.08}, "work_function_eV": {"clean": 5.15, "with_it": 4.35}, "d_band_centre_of_the_bonded_atoms_when_clean_eV": -1.59, "largest_move_of_a_slab_atom_Å": 0.14, "wavenumbers_cm-1": "474i 60 89 93 279 338 345 398 432 499 592 707 849 849 884 899 946 1072 1104 1149 1172 1198 1288 1400 1419 1453 1498 2990 2994 3027 3039 3071 3080", "structure_Å": "C1 0.00 0.00 2.08; H2 1.08 -0.07 2.27; H3 -0.60 -0.81 2.50; C4 -0.56 1.31 1.97; H5 0.10 2.18 1.93; C6 -1.98 1.56 2.11; H7 -2.59 0.73 2.48; C8 -2.54 2.91 2.24; H9 -3.33 3.38 1.20; H10 -1.81 3.73 2.30; H11 -3.36 3.00 2.95; Rh(s) -0.63 0.38 0.05; Rh(s) -2.72 2.12 0.13; Rh(s) -4.88 3.82 0.00"}}, "run_times": ["a search for a fragment's poses with the learned potential PET-MAD (83 atoms): 482 s on 16 vCPUs (AMD EPYC).", "a search for a step's saddles with the learned potential PET-MAD (83 atoms): 469 s on 16 vCPUs (Intel Xeon).", "rev-vdW-DF2 search for a saddle and its ends in our DFT code, with the learned potential PET-MAD choosing the steps, 2 runs (83 atoms): 960 to 2,058 s each on 16 vCPUs (AMD EPYC, Intel Xeon).", "rev-vdW-DF2 relaxation of a slab in our DFT code (72 atoms): 34 s on 16 vCPUs (AMD EPYC).", "rev-vdW-DF2 single point on a slab in our DFT code, with a search for lower electronic states, 3 runs (72 to 83 atoms): 25 to 988 s each on 16 vCPUs (AMD EPYC, Intel Xeon).", "r²SCAN+rVV10 single point on a slab in our DFT code, with a search for lower electronic states, 2 runs (72 to 83 atoms): 122 to 182 s each on 16 vCPUs (AMD EPYC).", "optB88-vdW single point on a slab in our DFT code, with a search for lower electronic states, 2 runs (72 to 83 atoms): 38 to 109 s each on 16 vCPUs (AMD EPYC).", "RPBE single point on a slab in our DFT code, with a search for lower electronic states, 2 runs (72 to 83 atoms): 29 to 44 s each on 16 vCPUs (AMD EPYC).", "searches for saddles and their ends with a learned potential, and not DFT (83 atoms): 14 s on one shared H100.", "rev-vdW-DF2 force constants of an adsorbate by finite differences in our DFT code, 2 runs (83 atoms): 948 to 1,021 s each on 16 vCPUs (AMD EPYC, Intel Xeon)."]}